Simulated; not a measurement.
{"formula": "SmPdHg", "space_group": "P-62m", "property": "Bader charges", "method": {"name": "r²SCAN, with Bader's analysis of the density", "program": "our DFT code", "known_error": "In our tests on ten compounds of lanthanides with 4f in the core, our DFT code's charge on the lanthanide was 0.03 to 0.08 e higher than VASP's, and no other element's differed by more."}, "notes": ["Sites are numbered by element in the order of the structure's list, and are given only where an element's atoms differ by 0.05 e or more.", "A Bader charge is not an oxidation state: in a salt it's usually smaller, and in an alloy it also counts how the atoms share the space.", "Our own script averages the atoms' charges, and gives any maximum of the density on a bond between two like atoms of a non-metal or metalloid to those atoms.", "Electrons between the atoms, as in an electride, count as an atom's unless the density has a maximum there.", "The values leave out spin–orbit coupling.", "The remaining notes are on the crystal's structure and ground state.", "Sm is calculated as trivalent, with its 4f electrons held in the core, so their moment and levels are left out. Its PAW file is pslibrary's, regenerated with an added f projector that was set by agreement with VASP.", "The ground state's values with spin–orbit coupling are our DFT code's without it, plus the changes that VASP finds in r²SCAN, since our DFT code can't add it with our PAW files that hold 4f electrons in the core."], "structure": {"cell": {"a": 7.736, "c": 3.842}, "sites": [["Sm", "3f", 0.3972, 0, 0], ["Pd", "1a", 0, 0, 0], ["Pd", "2d", "1/3", "2/3", 0.5], ["Hg", "3g", 0.7325, 0, 0.5]], "relaxed_in": "r²SCAN", "starting_structure": "a measured one from the Crystallography Open Database"}, "values": {"mean_charges_e": {"Sm": 1.57, "Pd": -0.94, "Hg": -0.64}, "charges_of_unlike_sites_e": {"Pd1": -0.57, "Pd2": -1.12}, "mean_basin_volumes_Å3": {"Sm": 18.9, "Pd": 22.5, "Hg": 25.1}}, "ground_state": {"method": "r²SCAN", "program": "our DFT code", "energy_above_hull_meV_per_atom": 0, "magnetic_order_without_4f_moments": "none"}, "run_times": {"this_property": ["Our DFT code, r²SCAN single point with Bader charges (9 atoms, 637 k-points): 41 s on 4 vCPUs (AMD EPYC)."]}}